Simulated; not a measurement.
{"formula": "Ca3Cu2Zn", "space_group": "P4/mmm", "property": "relaxed structure and formation energy", "method": {"name": "r²SCAN", "program": "dft", "known_error": "On alloys and other crystals with few anions or none in our tests, it missed measured formation enthalpies by 0.05 eV per atom and volumes by 1.5% on average. Its competing phases and elements may have used any of our builds. Put on one zero, their energies agreed within 0.13 meV per atom in nine of ten, but about one magnetic run in fifty ended in another state."}, "notes": ["A learned potential took the relaxation's first steps, and DFT finished it. No distortion of lower symmetry was looked for, except any that an order of spins or orbitals brings, so the crystal may be unstable against one.", "The hull is built from a list of measured and predicted phases of these elements, in the same method. Most of those were relaxed by a learned potential and then loosely by DFT, which in a few left the potential's cell as it was.", "In our tests the cohesive energies of 22 transition metals missed by 0.4 eV per atom on average, and a compound carries its elements' errors in proportion.", "The states at the Fermi level are averaged over about 0.1 eV.", "A label such as Ca1 counts that element's sites, in the structure's order.", "The formation energy is relative to fcc Ca, fcc Cu and hcp Zn.", "Our list of phases has no other structure of this formula, so none was compared."], "values": {"formation_energy_eV_per_atom": -0.06, "energy_above_hull_meV_per_atom": 96, "cohesive_energy_eV_per_atom": 2.64, "band_gap_eV": 0.0, "states_at_fermi_level_per_eV_per_atom": 0.8, "unenhanced_sommerfeld_coefficient_mJ_per_K2_per_mol_of_atoms": 1.9, "density_g_per_cm3": 3.79, "volume_Å3_per_atom": 22.81, "magnetic_order": "none", "dimensions_of_bonding": 3, "is_polar": false, "nearest_neighbours_Å": {"Ca–Cu": 3.07, "Ca–Zn": 3.14}, "neighbours": {"Ca1": "8 Cu at 3.07 Å and 6 Ca (2 at 3.52 and 4 at 3.56 Å)", "Ca2": "4 Cu at 3.07 Å, 4 Zn at 3.14 Å and 5 Ca (1 at 3.52 and 4 at 3.56 Å)", "Cu": "8 Ca at 3.07 Å and 5 Cu (1 at 3.51 and 4 at 3.56 Å)", "Zn": "8 Ca at 3.14 Å"}, "shortest_distances_of_other_pairs_Å": {"Zn–Zn": 3.56, "Cu–Zn": 3.63}, "lowest_mixture_of_other_formulas": [{"formula": "Ca3Cu2Zn2", "space_group": "Pbcm", "share_of_atoms": 0.583, "formation_energy_eV_per_atom": -0.201, "structure_is_by_analogy": true}, {"formula": "Ca2Cu", "space_group": "Pnma", "share_of_atoms": 0.25, "formation_energy_eV_per_atom": -0.084, "structure_is_from": "the Materials Project"}, {"formula": "CaCu", "space_group": "P2_1/m", "share_of_atoms": 0.167, "formation_energy_eV_per_atom": -0.108, "structure_is_from": "the Materials Project"}], "energy_above_that_mixture_meV_per_atom": 96}, "structure": {"cell": {"a": 3.564, "c": 10.775}, "sites": [["Ca", "1a", 0, 0, 0], ["Ca", "2g", 0, 0, 0.3265], ["Cu", "2h", 0.5, 0.5, 0.1631], ["Zn", "1d", 0.5, 0.5, 0.5]], "relaxed_in": "r²SCAN", "before_relaxation": {"source": "a guess, made by putting other elements into a structure that a learned potential had relaxed, and scaling its cell", "space_group": "P4/mmm", "cell": {"a": 3.545, "c": 10.835}, "sites": [["Ca", "1a", 0, 0, 0], ["Ca", "2g", 0, 0, 0.322], ["Cu", "2h", 0.5, 0.5, 0.1599], ["Zn", "1d", 0.5, 0.5, 0.5]]}}, "notes_on_the_results": {"notes": ["No lower state came from starting with parallel spins."]}, "run_times": {"relaxation_and_ground_state": ["The learned potential PET-MAD, first guess at the structure, which DFT may not use (6 atoms): 11 s on 4 vCPUs (AMD EPYC).", "r²SCAN single point, 5 runs (6 atoms): from 13 s (256 k-points, light settings) to 22 s (256 k-points, spin-polarised, light settings) on 4 vCPUs (Intel Xeon), summing to 1.7 min.", "r²SCAN relaxation (6 atoms, 288 k-points, 4 steps): 24 s on 4 vCPUs (Intel Xeon).", "r²SCAN relaxation (6 atoms, 600 k-points, 4 steps): 8 s on 16 vCPUs (AMD EPYC).", "r²SCAN single point with band energies (6 atoms, 324 k-points, bands at 170 k-points): 18 s on 4 vCPUs (Intel Xeon).", "Together these used 12 vCPU-minutes."]}}